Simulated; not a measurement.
{"formula": "Li2HPO3·H2O", "space_group": "P2_1/c", "property": "point defect", "of": {"defect": "Mg on Li's site", "site": ["Li", "4e", 0.1887, 0.6796, 0.6114]}, "method": {"name": "HSE06 supercell at one k-point, with the atoms held where r²SCAN+rVV10 left them after a search in PBEsol, and corrected for its size", "program": "VASP 6.6.1, with our DFT code for the band gap and the permittivities, and pydefect 0.10.1 for the correction"}, "notes": ["Charges from +1 to −1 were calculated, in a supercell of 160 atoms whose images lie 10.0 Å apart. There, at one mean-value k-point, away from Γ, VASP relaxed 14 defect structures with PBEsol, and then, with r²SCAN+rVV10, the best at each charge that the defect held. A relaxation stops, often at its first step in the second functional, once it is predicted to gain under 4 meV more in the first or 8 meV in the second, and that gain is counted. One that runs out of steps may have up to 50 meV left. The size correction (after Kumagai and Oba) uses a static permittivity of 4.0 to 5.9 by axis. Of three sites it is on the one that is lowest at a charge of +1, by 0.21 and 0.38 eV in PBEsol. Its other charges were started only there, and on another site its levels may differ. Of the four sites that Li has, only three were calculated.", "This Mg has its usual valence at a charge of +1, so at −1 the last electrons may be trapped on the host's atoms beside it, or lie in its own 3s shell. Only the nearest neighbours are listed, so longer bonds may be left out.", "The remaining notes are on the crystal's structure and ground state.", "The gap in r²SCAN+rVV10 is typically 20 to 30% too narrow, by our tests."], "caution": "Some of these results are doubtful; see the notes after them.", "structure": {"cell": {"a": 4.985, "b": 8.975, "c": 16.646, "beta": 93.41}, "sites": [["Li", "4e", 0.1771, 0.1478, 0.0468], ["Li", "4e", 0.1887, 0.6796, 0.6114], ["Li", "4e", 0.3047, 0.6686, 0.9461], ["Li", "4e", 0.3069, 0.1569, 0.4399], ["H", "4e", 0.0755, 0.7358, 0.2511], ["H", "4e", 0.2271, 0.0111, 0.8078], ["H", "4e", 0.2271, 0.0632, 0.288], ["H", "4e", 0.3062, 0.0225, 0.6818], ["H", "4e", 0.2884, 0.0802, 0.1984], ["H", "4e", 0.3886, 0.7341, 0.2426], ["P", "4e", 0.2002, 0.0113, 0.602], ["P", "4e", 0.3023, 0.0019, 0.8905], ["O", "4e", 0.1054, 0.5066, 0.8952], ["O", "4e", 0.18, 0.6394, 0.4222], ["O", "4e", 0.185, 0.1425, 0.9276], ["O", "4e", 0.2238, 0.7112, 0.7281], ["O", "4e", 0.2623, 0.1378, 0.2473], ["O", "4e", 0.3021, 0.1481, 0.5581], ["O", "4e", 0.3106, 0.6331, 0.0671], ["O", "4e", 0.3907, 0.0002, 0.1028]], "relaxed_in": "r²SCAN+rVV10", "starting_structure": "a calculated one from the Materials Project"}, "values": {"host_band_gap_eV": 7.91, "stable_charges": [1, -1], "transition_levels": [{"charges": "+1/-1", "above_valence_band_eV": 5.28, "below_conduction_band_eV": 2.63}]}, "ground_state": {"method": "r²SCAN+rVV10", "program": "our DFT code", "energy_above_hull_meV_per_atom": 18, "magnetic_order": "none"}, "notes_on_the_results": {"notes": ["VASP then ran HSE06 on three of the defect's structures and on the perfect cell, with the atoms held. Those are the states that were stable in r²SCAN or might become so, and the hybrid hasn't tested any other charge. The valence-band top is the perfect cell's highest level, moved by r²SCAN's step from its k-point to the true top, and the gap of 7.9 eV is HSE06's by our DFT code.", "As the Fermi level rises through the gap, the defect's charge goes from +1 to −1. (+1/−1) lies 5.28 eV above the valence-band top and 2.63 eV below the conduction-band bottom. It takes more than one electron at once (negative U), and there the charge 0 lies 1.72 eV higher.", "Counting from the valence-band top, the study from r²SCAN+rVV10's energies, in the same gap, has (+1/−1) at 5.05 eV.", "At a charge of +1, it has 5 O at 1.95 to 2.19 Å, where Li had 4 O at 1.91 to 1.96 Å, and lies 0.4 Å off the site. At a charge of −1, it has 1 H at 1.87 Å and 4 O at 1.96 to 2.10 Å, where Li had 4 O at 1.91 to 1.96 Å, and lies 0.5 Å off the site, and 4 H atoms have moved 1.3 to 1.5 Å off their sites.", "HSE06 often makes so wide a gap too narrow, by a few tenths of an eV or, in the widest, by over 2 eV, so levels may lie further from one edge or both than is given, and one just inside the true gap may be missed."], "on_the_method": {"known_error": "Twenty donors' levels were 0.13 eV from measured ones on average, but the eight deeper than 0.1 eV were 0.3 off and the worst 1.2."}}, "run_times": {"this_property": ["Our DFT code, r²SCAN single point, 2 runs (80 atoms): 9 s (16 k-points) and 26 s (60 k-points) on 16 vCPUs (AMD EPYC).", "Our DFT code, r²SCAN single point with band energies, 3 runs (80 atoms): from 11 s (16 k-points, bands at 5 k-points) to 33 s (16 k-points, bands at 44 k-points) on 16 vCPUs (AMD EPYC), summing to 57 s.", "Our DFT code, HSE06 single point with band energies (80 atoms, 8 k-points, bands at 2 k-points): 3.5 min on 32 vCPUs (AMD EPYC).", "Our DFT code, r²SCAN DFPT Γ-point phonons, permittivity and Born charges with their ground state (80 atoms, 16 k-points, further k-points of its own for the field's response): 4.7 min on 16 vCPUs (AMD EPYC).", "pydefect, finite-size charge corrections, 20 runs: 2 to 5 s each on 4 vCPUs, summing to 67 s.", "Its runs, timed or not, include those on the perfect crystal, and the semilocal search for the defect's structures."]}}